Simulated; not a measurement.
{"formula": "Ag4Mn3O8", "space_group": "R32", "property": "band gap", "method": {"name": "HSE06, without phonons or spin–orbit coupling", "program": "dft", "known_error": "In our tests on 44 magnetic insulators of 3d metals, HSE06 missed the measured gap, mostly an edge of absorption, by 0.7 eV on average, and was usually too wide."}, "notes": ["HSE06's band edges were sought on its k-mesh, at points where the ground state's bands lie at or near their edges, and where its own levels pointed to a narrower gap. So a place that symmetry doesn't fix is usually taken from those bands, and is only rough.", "Coordinates of k are in the reciprocal axes of the conventional cell.", "The remaining notes are on the crystal's structure and ground state.", "r²SCAN+U can choose the wrong magnetic order, or give one to a crystal that really has none."], "values": {"band_gap_eV": 2.03, "gap_type": "direct", "valence_top_at": "near k = (0, 0, 0.19)", "conduction_bottom_at": "near k = (0, 0, 0.19)", "least_direct_gap_eV": 2.03, "sizes_of_the_largest_moments_within_atomic_spheres_μB": {"Mn": 2.66}}, "structure": {"cell": {"a": 12.653, "c": 15.279}, "sites": [["Ag", "3a", 0, 0, 0], ["Ag", "9e", 0.337, 0, 0.5], ["Ag", "18f", 0.0377, 0.1549, 0.5964], ["Ag", "18f", 0.0661, 0.5253, 0.6439], ["Mn", "9d", 0.5402, 0, 0], ["Mn", "9e", 0.7054, 0, 0.5], ["Mn", "18f", 0.0548, 0.9027, 0.1946], ["O", "6c", 0, 0, 0.2623], ["O", "18f", 0.0143, 0.7574, 0.7456], ["O", "18f", 0.0506, 0.5607, 0.7823], ["O", "18f", 0.0507, 0.8359, 0.4209], ["O", "18f", 0.0507, 0.1428, 0.8654], ["O", "18f", 0.0589, 0.2455, 0.272]], "relaxed_in": "r²SCAN+U (U = 1.7 eV on Mn)", "starting_structure": "a calculated one from the Materials Project"}, "ground_state": {"method": "r²SCAN+U", "program": "dft", "energy_above_hull_meV_per_atom": 0, "band_gap_eV": 1.03, "magnetic_order": "ferromagnetic"}, "notes_on_the_results": {"notes": ["Both edges belong to the majority spin."]}, "run_times": {"this_property": ["HSE06 single point with band energies (60 atoms, 2×2×2 k-mesh, bands at 3 k-points, spin-polarised): 2.7 min on 32 vCPUs (AMD EPYC)."]}}